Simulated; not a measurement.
{"formula": "HfZrO4", "space_group": "P-1", "property": "a dopant's or impurity's charge states, levels and formation energy", "of": {"defect": "Li on Zr's site"}, "series": ["Guests on Zr's site in HfZrO4 (P-1)", "Li on Zr's site in different crystals"], "results": {"r²SCAN": {"method": {"name": "r²SCAN supercell at one k-point, searched from several starting structures in PBEsol, corrected for its size, and set against HSE06's band edges, with the energies of the states that are stable or nearly so from a larger supercell of 144 atoms", "program": "VASP 6.6.1 for the supercells and the alignment of the band edges, and our DFT code for the host's permittivities, gap in HSE06 and competing phases, with our own scripts for the search, the relaxations and the size correction", "known_error": "As it's run here, against 16 measured levels of s and p elements on a site (12 in Si or Ge), this method was 0.09 eV off on average, or 7% of the gap (34% at worst), where guessing mid-gap is 31% off. That passed our mark. It gave no value for 2 more. The tests of the method as it's run here weren't blind: the calculation, and our rules for which values count, were refined after results on those cases had been seen, though nothing was fitted to them. Localised holes have come out as much as 0.8 eV too deep, which for Zn in Ga₂O₃ was 108% of the measured depth. Formation energies were checked only for 8 interstitial 3d metals in Si, and were 0.43 eV (16%) from measured ones on average, and mostly too low.", "formation_energies": "They are VASP's, all raised by 0.04 eV, which is our DFT code's difference from it on single points at a charge of −3, each with its own elements. That is because VASP's PAW files here are lighter."}, "values": {"host_band_gap_in_HSE06_eV": 5.38, "stable_charges": null, "transition_levels": [{"charges": "0/-1", "above_valence_band_eV": null, "below_conduction_band_eV": null}, {"charges": "-1/-2", "rests_on": "the carrier's orbital in the distorted cell without it, which avoids self-interaction", "above_valence_band_eV": 1.55, "below_conduction_band_eV": 3.83}, {"charges": "-2/-3", "rests_on": "the carrier's orbital in the distorted cell without it, which avoids self-interaction", "above_valence_band_eV": 1.59, "below_conduction_band_eV": 3.79, "kind": "hole localised at the defect"}], "formation_energy_with_fermi_level_at_valence_band_top_eV": {"0": null, "-1": 6.01, "-2": 7.55, "-3": 9.14}, "formation_energy_with_fermi_level_in_mid_gap_eV": 1.08, "growth_for_these_energies": {"favours_the_defect": "most", "chemical_potentials_from_elements_at_0_K_eV": {"Li": -2.77, "Zr": -9.04}, "in_equilibrium_with": ["O₂ gas at 1000 K and 1 bar", "solid Li₂HfO₃ from the Materials Project", "solid ZrO₂ from the Materials Project", "solid HfO₂ from the Materials Project"]}, "unpaired_electrons": {"-1": 0, "-2": 1, "-3": 0}, "capture_of_a_carrier": {"charge_before": -2, "captures": "electron", "zero_phonon_line_eV": 3.79, "relaxation_energy_eV": 1.27, "mean_phonon_energy_meV": 52, "huang_rhys_factor": 24.4, "classical_barrier_to_nonradiative_capture_eV": 1.25, "emission_peak_if_radiative_eV": 2.52, "emission_width_at_300_K_eV": 0.69}}, "bader_charges": {"method": "Bader's partition of r²SCAN's density in our DFT code, on VASP's structures and spins, in units of e. They are usually much smaller than formal charges.", "by_the_cell's_charge": {"+1": {"guest": 0.9, "atom_that_it_replaces": 2.69, "nearest_neighbours": [{"element": "O", "count": 5, "mean_charge": -1.13, "in_the_perfect_crystal": -1.37}]}, "−1": {"guest": 0.91, "atom_that_it_replaces": 2.69, "nearest_neighbours": [{"element": "O", "count": 5, "mean_charge": -1.11, "in_the_perfect_crystal": -1.35}]}, "−3": {"guest": 0.91, "atom_that_it_replaces": 2.69, "nearest_neighbours": [{"element": "O", "count": 4, "mean_charge": -1.34, "in_the_perfect_crystal": -1.34}]}}}, "second_code": {"method": "Our DFT code repeated the stable states in r²SCAN as single points on VASP's structures and spins, with its own PAW files and its own energies of the elements. It then searched each for a lower electronic state, with the spin free and the atoms held. The structures, the band edges, any change in a larger supercell and any hydrogen-like estimate are taken from the first calculation, so those aren't checked. For a localised carrier only the closed shell at its structure was repeated, since its energy is taken from that.", "levels_above_valence_band": {"(−1/−2)": {"VASP_eV": 1.55, "dft_eV": 1.58, "difference_as_percent_of_the_gap": 0.6}, "(−2/−3)": {"VASP_eV": 1.59, "dft_eV": 1.59, "difference_as_percent_of_the_gap": 0.0}}, "formation_energy_from_the_elements_in_mid_gap": {"VASP_eV": 7.31, "dft_eV": 7.35, "difference_as_percent": 0.6}, "search_by_charge": {"+1": "It found no state more than 0.05 eV lower.", "−1": "It found no state more than 0.05 eV lower.", "−3": "It found no state more than 0.05 eV lower."}}}, "HSE06": {"method": {"name": "HSE06 supercell at one k-point, with the atoms relaxed from where r²SCAN left them after a search in PBEsol, and corrected for its size, with r²SCAN's changes of energy in a larger supercell of 144 atoms", "program": "Our DFT code, after the semilocal runs in VASP 6.6.1, with our own scripts for the search, the relaxations and the size correction", "known_error": "As it's run here, against 18 measured levels of s and p elements on a site (13 in Si or Ge), this method was 0.08 eV off on average, or 9% of the gap (36% at worst), and mostly too high, where guessing mid-gap is 32% off. That passed our mark. The tests of the method as it's run here weren't blind: the calculation, and our rules for which values count, were refined after results on those cases had been seen, though nothing was fitted to them. It usually binds a localised hole less deeply than the study in r²SCAN does."}, "values": {"host_band_gap_eV": 5.45, "stable_charges": [1, 0, -1, -3], "transition_levels": [{"charges": "+1/0", "above_valence_band_eV": 1.51, "below_conduction_band_eV": 3.93}, {"charges": "0/-1", "above_valence_band_eV": 1.59, "below_conduction_band_eV": 3.86}, {"charges": "-1/-3", "above_valence_band_eV": 1.7, "below_conduction_band_eV": 3.75}], "further_charges_may_be_stable": true}}, "DD-RSH-CAM": {"method": {"name": "DD-RSH-CAM supercell at one k-point, with the atoms relaxed from where r²SCAN left them after a search in PBEsol, and corrected for its size, with r²SCAN's changes of energy in a larger supercell of 144 atoms", "program": "Our DFT code, after the semilocal runs in VASP 6.6.1, with our own scripts for the search, the relaxations and the size correction", "known_error": "As it's run here, against 16 measured levels of s and p elements on a site (13 in Si or Ge), this method was 0.10 eV off on average, or 10% of the gap (42% at worst), and mostly too high, where guessing mid-gap is 31% off. That passed our mark. It gave no value for 2 more. The tests of the method as it's run here weren't blind: the calculation, and our rules for which values count, were refined after results on those cases had been seen, though nothing was fitted to them. Localised holes have come out over 1 eV too deep, which for Li in MgO is over 150% of the measured depth."}, "values": {"host_band_gap_eV": 6.53, "stable_charges": [1, 0, -1, -3], "transition_levels": [{"charges": "+1/0", "above_valence_band_eV": 2.2, "below_conduction_band_eV": 4.33}, {"charges": "0/-1", "above_valence_band_eV": 2.4, "below_conduction_band_eV": 4.12}, {"charges": "-1/-3", "above_valence_band_eV": 2.43, "below_conduction_band_eV": 4.1}], "further_charges_may_be_stable": true}}}, "agreement": "The functionals HSE06 and DD-RSH-CAM agree that this defect can turn positive (a donor level) or negative (an acceptor level), and that it is stable at a charge of +1, 0, −1 and −3. A level counts here however deep it is, and needn't dope the crystal. Further charges may be stable in each. The defect has no settled list of charges in r²SCAN. Of the levels that can be compared, (0/−1) differs most: HSE06 and DD-RSH-CAM put it 29% and 37% of the way up their gaps, and differ by 8% of the gap. Levels that aren't settled in r²SCAN are left out of this comparison, and may differ more. These results aren't independent: the hybrids start from r²SCAN's structures and spins, or from each other's, and try no other charge, and r²SCAN takes HSE06's band edges.", "formation_energy_from_the_elements_in_mid_gap": {"about": "The guest comes from its element at 0 K, and any atom that it replaces returns to its own, so no compound limits their chemical potentials. The Fermi level is in the middle of HSE06's gap, and each method has its own lowest charge there. The elements have r²SCAN's structures and magnetic orders in each method, but for weak moments and moves worth under 0.05 eV, and any change that r²SCAN found in a larger supercell is added in each. Unless it's noted otherwise, the r²SCAN and rev-vdW-DF2 values are VASP's, shifted by our DFT code's difference from it on single points in r²SCAN. The HSE06 value comes from the same code and supercells as its levels, with no dispersion forces. The rev-vdW-DF2 value comes from single points in VASP on r²SCAN's structures and spins, at each charge within 0.5 eV of the lowest in r²SCAN. HSE06's and rev-vdW-DF2's formation energies haven't been checked against measurements. HSE06's value rests on elemental Zr, and a hybrid is poorly suited to a metal with partly filled d bands.", "r²SCAN": {"program": "VASP, shifted towards our DFT code", "charge": -3, "energy_eV": 7.35}, "HSE06": {"program": "our DFT code", "charge": -3, "energy_eV": 7.4, "by_charge_with_fermi_level_at_valence_band_top_eV": {"+1": 9.07, "0": 10.58, "−1": 12.17, "−3": 15.57}}, "rev-vdW-DF2": {"program": "VASP, shifted towards our DFT code", "charge": -3, "energy_eV": 6.75}, "agreement": {"on_the_sign": "they agree", "spread_eV": 0.65, "spread_as_percent_of_the_mean_size": 9}}, "explaining_quantities": {"about": "These are for the first supercell, and the charges that came out stable, except those whose energy is only an estimate. Each functional relaxes from the last one's structure, and stops once it's predicted to gain under 8 meV more (16 in r²SCAN, after its first step), so distances may be a few hundredths of an Å off its own minimum, or still the last one's. One k-point can split bonds that should be equal, by as much as 6% for a soft centre in a narrow gap, and so a splitting of that size doesn't show a real distortion. A guest's move off its site may be false too. Orbitals are Kohn–Sham ones at the supercell's one k-point, which misses the band edges, and count from that functional's own valence-band top with no correction for the cell's charge, so they aren't transition levels. The nearest atoms needn't all be bonded.", "host_band_edges_on_r²SCAN's_structure_with_the_mean_potentials_aligned": {"r²SCAN": {"valence_band_top_eV": 0.0, "conduction_band_bottom_eV": 4.29}, "HSE06": {"valence_band_top_eV": -0.7, "conduction_band_bottom_eV": 4.68}}, "host_static_permittivity_in_r²SCAN_principal_values": [15.5, 19.6, 21.4], "r²SCAN": {"moments_and_shares": "within VASP's atomic spheres", "nearest_atoms_of_the_replaced_atom_Å": {"O": [2.06, 2.07, 2.15, 2.16, 2.18, 2.26, 2.27]}, "by_charge": {"+1": {"is_settled": false, "nearest_atoms_Å": {"O": [1.91, 1.96, 2.01, 2.04, 2.07, 2.65, 2.67]}, "guest_off_its_site_Å": 0.81, "largest_move_of_a_host_atom_Å": 1.59, "the_cell's_moment_μB": 0, "highest_filled_orbital": {"eV": -0.07, "percent_on_the_guest": 0}, "lowest_empty_orbital": {"eV": 3.25, "percent_on_the_guest": 0}}, "-1": {"is_settled": false, "no_atom_moved_in_this_functional": true, "nearest_atoms_Å": {"O": [1.95, 2.06, 2.1, 2.23, 2.25, 2.57, 2.6]}, "guest_off_its_site_Å": 0.34, "largest_move_of_a_host_atom_Å": 0.82, "the_cell's_moment_μB": 0, "highest_filled_orbital": {"eV": 0.3, "percent_on_the_guest": 0}, "lowest_empty_orbital": {"eV": 3.88, "percent_on_the_guest": 0}}, "-2": {"is_settled": false, "nearest_atoms_Å": {"O": [1.93, 2.06, 2.16, 2.26, 2.39, 2.56, 2.62]}, "guest_off_its_site_Å": 0.24, "largest_move_of_a_host_atom_Å": 0.19, "percent_of_the_trapped_carrier_on_the_guest": 0}, "-3": {"is_settled": false, "no_atom_moved_in_this_functional": true, "nearest_atoms_Å": {"O": [1.93, 2.03, 2.17, 2.36, 2.46, 2.55, 2.63]}, "guest_off_its_site_Å": 0.25, "largest_move_of_a_host_atom_Å": 0.19, "the_cell's_moment_μB": 0, "highest_filled_orbital": {"eV": 0.09, "percent_on_the_guest": 0}, "lowest_empty_orbital": {"eV": 4.53, "percent_on_the_guest": 0}}}}, "HSE06": {"moments_and_shares": "Hirshfeld's and Voronoi's, in our DFT code", "nearest_atoms_of_the_replaced_atom_Å": {"O": [2.05, 2.06, 2.14, 2.16, 2.17, 2.26, 2.27]}, "by_charge": {"+1": {"nearest_atoms_Å": {"O": [1.91, 1.95, 2.01, 2.06, 2.06, 2.63, 2.63]}, "guest_off_its_site_Å": 0.8, "largest_move_of_a_host_atom_Å": 1.63, "the_cell's_moment_μB": 0, "highest_filled_orbital": {"eV": -0.06, "percent_on_the_guest": 0}, "lowest_empty_orbital": {"eV": 5.4, "percent_on_the_guest": 0}}, "0": {"nearest_atoms_Å": {"O": [1.91, 1.91, 2.04, 2.43, 2.49, 2.62, 2.71]}, "guest_off_its_site_Å": 0.58, "largest_move_of_a_host_atom_Å": 1.0, "the_cell's_moment_μB": 1, "moment_on_the_guest_μB": 0.01, "highest_filled_orbital": {"eV": -0.03, "percent_on_the_guest": 0}, "lowest_empty_orbital": {"eV": 2.65, "percent_on_the_guest": 1}}, "-1": {"nearest_atoms_Å": {"O": [1.94, 2.05, 2.1, 2.23, 2.25, 2.57, 2.61]}, "guest_off_its_site_Å": 0.35, "largest_move_of_a_host_atom_Å": 0.82, "the_cell's_moment_μB": 0, "highest_filled_orbital": {"eV": 0.36, "percent_on_the_guest": 1}, "lowest_empty_orbital": {"eV": 5.51, "percent_on_the_guest": 0}}, "-3": {"nearest_atoms_Å": {"O": [1.92, 2.03, 2.15, 2.36, 2.47, 2.54, 2.63]}, "guest_off_its_site_Å": 0.25, "largest_move_of_a_host_atom_Å": 0.2, "the_cell's_moment_μB": 0, "highest_filled_orbital": {"eV": 0.06, "percent_on_the_guest": 0}, "lowest_empty_orbital": {"eV": 5.7, "percent_on_the_guest": 0}}}}, "DD-RSH-CAM": {"moments_and_shares": "Hirshfeld's and Voronoi's, in our DFT code", "nearest_atoms_of_the_replaced_atom_Å": {"O": [2.05, 2.06, 2.13, 2.15, 2.16, 2.26, 2.28]}, "by_charge": {"+1": {"nearest_atoms_Å": {"O": [1.9, 1.96, 2.01, 2.07, 2.08, 2.63, 2.65]}, "guest_off_its_site_Å": 0.78, "largest_move_of_a_host_atom_Å": 1.67, "the_cell's_moment_μB": 0, "highest_filled_orbital": {"eV": -0.06, "percent_on_the_guest": 0}, "lowest_empty_orbital": {"eV": 6.6, "percent_on_the_guest": 0}}, "0": {"nearest_atoms_Å": {"O": [1.9, 1.91, 2.05, 2.42, 2.52, 2.67, 2.74]}, "guest_off_its_site_Å": 0.62, "largest_move_of_a_host_atom_Å": 1.04, "the_cell's_moment_μB": 1, "moment_on_the_guest_μB": 0.0, "highest_filled_orbital": {"eV": -0.04, "percent_on_the_guest": 0}, "lowest_empty_orbital": {"eV": 4.18, "percent_on_the_guest": 2}}, "-1": {"nearest_atoms_Å": {"O": [1.93, 2.06, 2.08, 2.26, 2.27, 2.6, 2.62]}, "guest_off_its_site_Å": 0.36, "largest_move_of_a_host_atom_Å": 0.84, "the_cell's_moment_μB": 0, "highest_filled_orbital": {"eV": 0.3, "percent_on_the_guest": 1}, "lowest_empty_orbital": {"eV": 6.66, "percent_on_the_guest": 0}}, "-3": {"nearest_atoms_Å": {"O": [1.92, 2.02, 2.14, 2.39, 2.53, 2.54, 2.65]}, "guest_off_its_site_Å": 0.27, "largest_move_of_a_host_atom_Å": 0.21, "the_cell's_moment_μB": 0, "highest_filled_orbital": {"eV": 0.09, "percent_on_the_guest": 0}, "lowest_empty_orbital": {"eV": 6.79, "percent_on_the_guest": 0}}}}}, "structure": {"host": {"relaxed_in": "r²SCAN", "relaxed_by": "our DFT code", "cell": {"a": 5.133, "b": 5.204, "c": 5.312, "alpha": 89.89, "beta": 80.57, "gamma": 89.85}, "sites": [["Hf", "2i", 0.2229, 0.4587, 0.2084], ["Zr", "2i", 0.2246, 0.0427, 0.7095], ["O", "2i", 0.0505, 0.7554, 0.9784], ["O", "2i", 0.052, 0.7403, 0.4782], ["O", "2i", 0.4289, 0.167, 0.3435], ["O", "2i", 0.4318, 0.3345, 0.8447]], "starting_structure": "an ordered model of a disordered alloy, made by putting other elements into a structure from the Materials Project or the Crystallography Open Database and relaxing it with the learned potential PET-OMat"}, "defect_in_r²SCAN": {"supercell_vectors_Å": [[-6.006, 5.199, -5.218], [-6.042, -5.209, -5.214], [-3.35, 0.023, 10.493]], "the_16_nearest_atoms_from_the_guest_by_charge_Å": {"+1, not settled": [["O", 1.81, 0.47, -0.4], ["O", 0.04, -1.41, 1.36], ["O", -0.91, 1.33, -1.2], ["O", -0.43, -1.49, -1.33], ["O", -0.39, 1.27, 1.59], ["O", 1.68, 0.95, -1.81], ["O", 2.1, 1.57, 0.47], ["Hf", -1.44, -2.45, 0.33], ["O", -2.7, -0.99, -0.42], ["Zr", -1.94, -0.34, -2.28], ["Hf", -1.41, 2.69, 0.32], ["Zr", -0.96, -0.29, 2.91], ["Hf", 0.26, 2.36, -2.67], ["Hf", 1.14, 2.31, 2.52], ["O", -3.16, 1.62, 0.67], ["O", -2.27, -1.73, 2.2]], "-1, not settled": [["O", 1.72, -0.84, -0.35], ["O", -0.78, -1.23, 1.45], ["O", 1.03, 1.83, -0.12], ["O", -1.27, -1.3, -1.29], ["O", 0.92, 1.35, -1.55], ["O", -1.19, 1.49, 1.73], ["O", -1.79, 1.5, -1.13], ["Hf", -2.28, -2.23, 0.4], ["Zr", 2.41, -0.16, -2.13], ["Zr", -1.82, -0.1, 2.99], ["O", 1.1, -1.51, -2.98], ["O", 2.08, -1.65, 2.31], ["Zr", -2.77, -0.13, -2.22], ["O", 1.1, -3.36, 0.71], ["Hf", -2.2, 2.84, 0.39], ["Hf", -0.59, 2.5, -2.58]], "-2, not settled": [["O", 1.63, -1.0, -0.26], ["O", 1.06, 1.58, 0.79], ["O", 0.56, 0.86, -1.9], ["O", -0.89, -1.41, 1.52], ["O", -1.38, -1.52, -1.22], ["O", -1.92, 1.35, -1.03], ["O", -1.38, 1.32, 1.79], ["Zr", 2.17, -0.29, -2.08], ["Hf", -2.38, -2.41, 0.48], ["Hf", -0.65, 2.26, -2.55], ["Zr", -2.83, -0.28, -2.11], ["Hf", 0.23, 2.31, 2.68], ["O", 1.04, -1.82, -2.89], ["Hf", -2.36, 2.66, 0.47], ["O", 1.98, -1.85, 2.38], ["Zr", -1.93, -0.28, 3.04]], "-3, not settled": [["O", 1.59, -1.07, -0.25], ["O", 0.95, 1.62, 0.78], ["O", 0.5, 0.71, -1.99], ["O", -0.94, -1.51, 1.55], ["O", -1.42, -1.62, -1.19], ["O", -1.96, 1.26, -1.03], ["O", -1.48, 1.21, 1.81], ["Zr", 2.14, -0.39, -2.09], ["Hf", 0.23, 2.17, 2.6], ["Hf", -0.7, 2.16, -2.55], ["Hf", -2.42, -2.5, 0.5], ["Hf", -2.39, 2.56, 0.47], ["Zr", -2.86, -0.38, -2.1], ["O", 1.0, -1.95, -2.87], ["O", 1.93, -1.94, 2.39], ["O", 3.33, 1.19, -0.94]]}}}, "notes": {"on all the methods": ["Charges from +1 to −3 were calculated, in a supercell of 72 atoms whose images lie 9.5 Å apart. There, at one mean-value k-point, away from Γ, VASP relaxed 112 defect structures with PBEsol, and then, with r²SCAN, the best at each charge that the defect held. A relaxation stops, often at its first step in the second functional, once it is predicted to gain under 4 meV more in the first or 8 meV in the second (16 after its first step), and that gain is counted. One that runs out of steps may have up to 50 meV left. The size correction (after Kumagai and Oba) uses a static permittivity of 16 to 21 by axis. Of the structures in PBEsol, 52 began from random distortions, at charges of +1, 0, −1, −2 and −3, and 20 of these came to no usable end. Where PBEsol left other forms near the best there, the lowest few were relaxed in r²SCAN too. Last, five in PBEsol began from the best structure of a nearby charge. That stage found no clearly lower state that is counted. Since the first supercell's size can decide between close structures, two more of them, at a charge of −3, were relaxed in r²SCAN in a larger one too. No clearly lower state came of that.", "This Li has no valence electron left to give once the defect's charge is −3, so at −1 and +1 the further holes are on the host's atoms.", "Only the nearest neighbours are listed, so longer bonds may be left out.", "Every value leaves out spin–orbit coupling, which in r²SCAN hardly changes the host's gap.", "The host was relaxed with its symmetry kept. On a coarser k-mesh that both codes took, VASP's gap with the supercell's PAW files differs from our DFT code's in HSE06 by −0.027 eV (−0.5%), and in DD-RSH-CAM by −0.047 eV (−0.7%). The conduction-band bottom is set by our DFT code's gap, so depths below it from VASP's cells would change by as much against VASP's own.", "DD-RSH-CAM's share of exact exchange comes from the electronic permittivity in r²SCAN, and wasn't made self-consistent. Fitted to the screening in the random-phase approximation on r²SCAN's bands, its inverse range is 1.49 Å⁻¹.", "The search can still miss a lower structure. In 91 settled defects of a random sample, twelve further random starting structures at each charge that they held lowered the least energy at some Fermi level by over 0.1 eV in 11, in r²SCAN's first supercell. The median of those falls was 0.4 eV (17% of the gap), and the largest 1.9 eV. Counting unstable charges too, 27 of 424 states fell by over 0.1 eV. This record's values include no such further random structures.", "To scale any error here, 0.1 eV is 1.9% of this crystal's gap in HSE06. The tests and other runs of ours that the methods' notes cite mostly used earlier builds of the programs."], "on r²SCAN": ["Aligned by the mean electrostatic potential, HSE06's valence-band top lies 0.70 eV below r²SCAN's, and its conduction-band bottom 0.39 eV above r²SCAN's, whose gap is 4.29 eV with the supercell's settings. Unless it is said below, a deep level stays put while those edges move, so its depth changes by that edge's shift.", "With r²SCAN, VASP also relaxed the states that are stable or nearly so in a larger supercell, of 144 atoms whose images lie 12.4 Å apart, and corrected them likewise. That changed their energies by +0.02 eV at +1, +0.09 eV at −1, +0.09 eV at −2, +0.06 eV at −2 with the hole trapped and +0.08 eV at −3. The results include those changes, while the structures and the relaxation that follows a capture are the first cell's. Any other charge takes the change of the nearest one that was repeated without a trapped carrier. Counting from the valence-band top, the first cell alone gave (+1/−1) unsettled at 1.32 eV; (−1/−3) at 1.57 eV.", "The level (0/−1) isn't settled: at a charge of 0, its hole might trap itself in so polar a crystal, and no distortion that would trap it was calculated. Whatever that state's energy, the charges +1 and −1 cross 1.35 eV above the valence-band top and 4.03 eV below the conduction-band bottom, so the acceptor level is at least that deep. At the level (−2/−3) the hole is localised on a single O (one with 2 Hf and 1 Li neighbours). Its energy is taken from the orbital that it empties, in the distorted cell with that orbital filled, since r²SCAN would spread it out, and moves with the valence-band top from r²SCAN to HSE06.", "At a charge of −3, it has 5 O at 1.93 to 2.46 Å, where Zr had 7 O at 2.05 to 2.27 Å (of which 2 O are now 2.55 to 2.63 Å away), and lies 0.3 Å off the site. At a charge of −1, it has 5 O at 1.95 to 2.25 Å, where Zr had 7 O at 2.05 to 2.27 Å (of which 2 O are now 2.58 Å away), and lies 0.3 Å off the site, and one O atom has moved 0.8 Å off its site, and two O have formed a bond of 1.51 Å. At a charge of +1, it has 5 O at 1.91 to 2.07 Å, where Zr had 7 O at 2.05 to 2.27 Å (of which 2 O are now 2.66 Å away), and lies 0.8 Å off the site, and one O atom has moved 1.6 Å towards the defect's site, and two O have formed a bond of 1.43 Å. At a charge of −2 the defect has the localised hole. 76% of its orbital is on one O. The O's 2 bonds to Hf, of 1.96 to 2.04 Å, lengthen by 0.17 Å, and its bond to Li, of 2.03 Å, lengthens by 0.03 Å.", "At a charge of −2 the defect can capture an electron from the conduction-band bottom, which frees 3.79 eV. The atoms then move, by 2.8 amu^½ Å in mass-weighted distance, and give 1.27 eV to phonons, so the emission peaks at 2.52 eV. Of that relaxation, 0.36 eV is the correction for the cell's size, mostly for the ions' polarisation beyond it. The motion and its forces are only those within the cell. By the forces that set off that motion, the phonons' mean energy is 52 meV, and so the Huang–Rhys factor is 24. That makes the band 0.61 eV wide at half its height in the cold, and 0.69 eV at 300 K. The two states' parabolas cross 1.2 eV up, which is the classical barrier to capture without light. Any error in HSE06's gap passes into these energies. Stiff modes rule the phonons' mean energy, so the Huang–Rhys factor is a lower bound. The electron is taken from its band's edge, though by this method it first traps itself in this crystal, by 0.17 eV, which would lower the zero-phonon line by as much. In our tests of an earlier version of this method in GaN, emission peaks were 0.15 to 0.9 eV too low, or 4 to 26% of its gap.", "These further numbers aren't settled. A state at a charge of 0 isn't counted, since this method can't put a further, loosely held hole on the same footing as the trapped first one. If it is counted, then by r²SCAN's own states, at +1, 0, −1, −2 and −3, without the trapped one, (+1/0) lies 1.23 eV above the valence-band top, and (0/−1) lies 1.48 eV above the valence-band top.", "By this method a hole also traps itself in the perfect crystal, by 0.35 eV, so no more than the rest of its depth binds it to the defect. Whether a charge more positive than 0 is stable isn't known, since that turns on an energy that this method can't give.", "These numbers aren't settled, and are only for information. The charges that came out stable are +1, −1, −2 and −3. With the Fermi level at the valence-band top, the formation energy came out at 3.30 eV at a charge of +1 and 5.91 eV or less at 0. A bound isn't a run's energy, but that of the next charge with a weakly bound carrier added. Counted from the valence-band top, the runs put the level (+1/−1) at 1.35 eV.", "O₂ is taken as no richer than at 1000 K and 1 bar, and all else is at 0 K. With the Fermi level less than 2.33 eV below the conduction-band bottom its energy is below zero, so it would form until it had pushed the Fermi level back.", "The size correction reaches 1.7 eV in the first supercell, so the energy at a charge of −3 is less sure. The charge −2 is stable by only 0.02 eV, which is within this method's error, so it may not be stable at all. HSE06 often makes so wide a gap too narrow, by a few tenths of an eV or, in the widest, by over 2 eV, so levels may lie further from one edge or both than is given, and one just inside the true gap may be missed. The edges' error also passes into the formation energies of charged states, and of those with a shallow or localised carrier.", "The chemical potentials rest on energies at 0 K in r²SCAN, by our DFT code, of the elements, the host and any competing phases, each relaxed within its symmetry and searched for lower magnetic states in small cells. Those phases were picked from lists of known and predicted crystals by earlier calculations and learned potentials' estimates, so one may have been missed. Unmeasured cells that seem to be only the host with a little of the guest weren't counted.", "The potentials depend on a compound of which our lists have no measured structure. If it isn't really so stable, the defect would usually cost less.", "Between the charges +1 and −1 this Li's Bader charge changes by only 0.01 e, so the carriers that make that difference probably lie mostly on the host's atoms.", "Between the charges −1 and −3 this Li's Bader charge changes by only 0.01 e, so the carriers that make that difference probably lie mostly on the host's atoms."], "on HSE06": ["Our DFT code then relaxed the perfect cell and six of the defect's structures in HSE06, on the same lattice. The perfect cell's atoms moved by up to 0.02 Å, which gained 0.10 eV, and the defect's structures were given the same moves beforehand. The valence-band top and the gap of 5.45 eV are HSE06's by our DFT code for the crystal's own cell, whose atoms were relaxed likewise, but on a k-mesh and with its symmetry kept. That widened the gap by 0.07 eV.", "At each structure's end our DFT code searched for a lower electronic state, with the net spin free. The atoms were held in that search, so it can miss a state that is lower only once they have moved. For the states that count it found none more than 0.03 eV lower.", "With r²SCAN, VASP also relaxed the states that are stable or nearly so in a larger supercell, of 144 atoms whose images lie 12.4 Å apart, and corrected them likewise. That changed their energies by +0.02 eV at +1, +0.09 eV at −1, +0.06 eV at −2 and +0.08 eV at −3. HSE06 wasn't run in that cell, and its energies at those charges are given the same changes. Any other charge takes the change of the nearest one that was repeated without a trapped carrier. Where its own hole is spread and not trapped, that state takes the change of the one without it.", "As the Fermi level rises through the gap, the defect's charge goes from +1 to 0, then −1, then −3. (+1/0) lies 1.51 eV above the valence-band top and 3.93 eV below the conduction-band bottom. (0/−1) lies 1.59 eV above the valence-band top and 3.86 eV below the conduction-band bottom. (−1/−3) lies 1.70 eV above the valence-band top and 3.75 eV below the conduction-band bottom. It takes more than one electron at once (negative U), and there the charge −2 lies 0.36 eV higher.", "Counting from the valence-band top, the study from r²SCAN's energies, in HSE06's gap of 5.38 eV on r²SCAN's structure, has (+1/−1) unsettled at 1.35 eV; (−1/−2) at 1.55 eV; (−2/−3) at 1.59 eV. That study's energy at a charge of −2 isn't plain r²SCAN's, whose self-interaction tends to spread a carrier. The trapped hole's energy is taken from its orbital, as calculated in the same structure without that carrier. Not all of that study's levels are settled.", "At a charge of −3, it has 3 O at 1.92 to 2.15 Å, where Zr had 7 O at 2.04 to 2.27 Å (of which 4 O are now 2.36 to 2.63 Å away). At a charge of −1, it has 5 O at 1.94 to 2.25 Å, where Zr had 7 O at 2.04 to 2.27 Å (of which 2 O are now 2.57 to 2.61 Å away), and lies 0.4 Å off the site, and 2 O atoms have moved 0.6 to 0.8 Å off their sites, and two O have formed a bond of 1.46 Å. At a charge of 0, with one unpaired electron and 88% of the atoms' spin on two O, it has 3 O at 1.91 to 2.04 Å, where Zr had 7 O at 2.04 to 2.27 Å (of which 4 O are now 2.43 to 2.71 Å away), and lies 0.6 Å off the site, and one O atom has moved 1.0 Å off its site, and two O have formed a bond of 1.30 Å. At a charge of +1, it has 5 O at 1.91 to 2.06 Å, where Zr had 7 O at 2.04 to 2.27 Å (of which 2 O are now 2.63 Å away), and lies 0.8 Å off the site, and one O atom has moved 1.6 Å off its site, and two O have formed a bond of 1.39 Å.", "The defect's own relaxation in HSE06 gained 0.09 eV at +1, 0.07 eV at 0, 0.03 eV at −1, 0.06 eV at −2 and 0.01 eV at −3. With self-interaction taken out, the study in r²SCAN traps a hole 1.59 eV from the valence-band top, at a charge of −2. Methods can differ by half an eV or more on such a carrier, even on one structure.", "The following capture's numbers are only for information, and aren't settled, since one of its two states isn't counted as stable. At a charge of −1 the defect can capture an electron from the conduction-band bottom, which frees 3.38 eV. The atoms then move, by 6.0 amu^½ Å in mass-weighted distance, and give 3.81 eV to phonons, which is more than that, so it gives off no light. Of that relaxation, 0.28 eV is the correction for the cell's size, mostly for the ions' polarisation beyond it. The motion and its forces are only those within the cell. By the forces that set off that motion, the phonons' mean energy is 40 meV, and so the Huang–Rhys factor is 95. The two states' parabolas cross 0.01 eV up, which is the classical barrier to capture without light. Any error in HSE06's gap passes into these energies. This capture is at the level (−1/−2), 2.07 eV above the valence-band top and 3.38 eV below the conduction-band bottom. That isn't among the levels above, since the state at a charge of −2 misses being stable by 0.36 eV where it comes nearest. In that state, with one unpaired electron and 82% of the atoms' spin on one O, it has 5 O at 1.93 to 2.33 Å, where Zr had 7 O at 2.04 to 2.27 Å (of which 2 O are now 2.50 to 2.64 Å away).", "The charge 0 is stable by only 0.04 eV, which is within this method's error, so it may not be stable at all. HSE06 often makes so wide a gap too narrow, by a few tenths of an eV or, in the widest, by over 2 eV, so levels may lie further from one edge or both than is given, and one just inside the true gap may be missed.", "The search didn't go past a charge of +1, at which two O are bonded to each other. Such a state can often take a further hole, so a higher charge may be stable.", "The search can miss holes that are trapped on separate anions, and the hybrid was given a further start for them only where its notes say so, on one choice of atoms. So a state with several holes may lie lower than any here, by some tenths of an eV or more, which would move or add levels on the valence band's side."], "on DD-RSH-CAM": ["Our DFT code then relaxed the perfect cell and six of the defect's structures in DD-RSH-CAM, on the same lattice. The perfect cell's atoms moved by up to 0.06 Å, which gained 0.20 eV, and the defect's structures were given the same moves beforehand. The valence-band top and the gap of 6.53 eV are DD-RSH-CAM's by our DFT code for the crystal's own cell, whose atoms were relaxed likewise, but on a k-mesh and with its symmetry kept. That widened the gap by 0.14 eV. DD-RSH-CAM's share of exact exchange falls from 100% at short range to 21% at long range, which is the inverse of the crystal's electronic permittivity, and is half way between at 0.3 Å. Where a band edge is made of d levels whose shell isn't full, DD-RSH-CAM's gap can be far too wide: by 1 to 3 eV in the monoxides from MnO to NiO (Liu et al., 2020, J. Phys.: Condens. Matter 32, 015502). In our tests it is 0.7 eV too wide in TiO₂, whose shell is empty, and in LiCoO₂, whose cobalt has no moment, it is 6.5 eV where HSE06 gives 4.2.", "At each structure's end our DFT code searched for a lower electronic state, with the net spin free. The atoms were held in that search, so it can miss a state that is lower only once they have moved. For the states that count it found none more than 0.03 eV lower.", "With r²SCAN, VASP also relaxed the states that are stable or nearly so in a larger supercell, of 144 atoms whose images lie 12.4 Å apart, and corrected them likewise. That changed their energies by +0.02 eV at +1, +0.09 eV at −1, +0.06 eV at −2 and +0.08 eV at −3. DD-RSH-CAM wasn't run in that cell, and its energies at those charges are given the same changes. Any other charge takes the change of the nearest one that was repeated without a trapped carrier. Where its own hole is spread and not trapped, that state takes the change of the one without it.", "As the Fermi level rises through the gap, the defect's charge goes from +1 to 0, then −1, then −3. (+1/0) lies 2.20 eV above the valence-band top and 4.33 eV below the conduction-band bottom. (0/−1) lies 2.40 eV above the valence-band top and 4.12 eV below the conduction-band bottom. (−1/−3) lies 2.43 eV above the valence-band top and 4.10 eV below the conduction-band bottom. It takes more than one electron at once (negative U), and there the charge −2 lies 0.12 eV higher.", "Counting from the valence-band top, the study from r²SCAN's energies, in HSE06's gap of 5.4 eV, has (+1/−1) unsettled at 1.35 eV; (−1/−2) at 1.55 eV; (−2/−3) at 1.59 eV. That puts (−1/−2) 3.83 eV and (−2/−3) 3.79 eV below HSE06's conduction-band bottom. That study's energy at a charge of −2 isn't plain r²SCAN's, whose self-interaction tends to spread a carrier. The trapped hole's energy is taken from its orbital, as calculated in the same structure without that carrier. Not all of that study's levels are settled.", "At a charge of −3, it has 3 O at 1.92 to 2.14 Å, where Zr had 7 O at 2.04 to 2.28 Å (of which 4 O are now 2.39 to 2.65 Å away), and lies 0.3 Å off the site. At a charge of −1, it has 5 O at 1.93 to 2.27 Å, where Zr had 7 O at 2.04 to 2.28 Å (of which 2 O are now 2.61 Å away), and lies 0.4 Å off the site, and one O atom has moved 0.8 Å off its site, and two O have formed a bond of 1.45 Å. At a charge of 0, with one unpaired electron and 92% of the atoms' spin on two O, it has 3 O at 1.90 to 2.05 Å, where Zr had 7 O at 2.04 to 2.28 Å (of which 4 O are now 2.42 to 2.74 Å away), and lies 0.6 Å off the site, and one O atom has moved 1.0 Å off its site, and two O have formed a bond of 1.29 Å. At a charge of +1, it has 5 O at 1.90 to 2.08 Å, where Zr had 7 O at 2.04 to 2.28 Å (of which 2 O are now 2.63 to 2.65 Å away), and lies 0.8 Å off the site, and one O atom has moved 1.7 Å off its site, and two O have formed a bond of 1.38 Å.", "The defect's own relaxation in DD-RSH-CAM gained 0.21 eV at +1, 0.14 eV at 0, 0.05 eV at −1, 0.10 eV at −2 and 0.02 eV at −3. With self-interaction taken out, the study in r²SCAN traps a hole 1.59 eV from the valence-band top, at a charge of −2. Methods can differ by half an eV or more on such a carrier, even on one structure.", "The following capture's numbers are only for information, and aren't settled, since one of its two states isn't counted as stable. At a charge of −1 the defect can capture an electron from the conduction-band bottom, which frees 3.98 eV. Its luminescence isn't settled, since a carrier has a wide orbital, which in so small a cell gains too much by exchange with itself, so these numbers are only for information. The atoms then move, by 5.9 amu^½ Å in mass-weighted distance, and give 4.19 eV to phonons, which is more than that, so it gives off no light. Of that relaxation, 0.28 eV is the correction for the cell's size, mostly for the ions' polarisation beyond it. The motion and its forces are only those within the cell. By the forces that set off that motion, the phonons' mean energy is 32 meV, and so the Huang–Rhys factor is 130. The two states' parabolas cross 0.00 eV up, which is the classical barrier to capture without light. Any error in DD-RSH-CAM's gap passes into these energies. This capture is at the level (−1/−2), 2.55 eV above the valence-band top and 3.98 eV below the conduction-band bottom. That isn't among the levels above, since the state at a charge of −2 misses being stable by 0.12 eV where it comes nearest. In that state, with one unpaired electron and 87% of the atoms' spin on one O, it has 5 O at 1.93 to 2.36 Å, where Zr had 7 O at 2.04 to 2.28 Å (of which 2 O are now 2.50 to 2.67 Å away).", "The charge 0 is stable by only 0.10 eV, which is within this method's error, so it may not be stable at all.", "The search didn't go past a charge of +1, at which two O are bonded to each other. Such a state can often take a further hole, so a higher charge may be stable.", "The search can miss holes that are trapped on separate anions, and the hybrid was given a further start for them only where its notes say so, on one choice of atoms. So a state with several holes may lie lower than any here, by some tenths of an eV or more, which would move or add levels on the valence band's side."]}, "run_times": ["HSE06 single point, with a search for lower states, in our DFT code, 2 runs (72 atoms): 495 to 932 s each on 8 vCPUs (AMD EPYC, Intel Xeon).", "HSE06 relaxation, with a search for lower states, in our DFT code, 7 runs (72 atoms): 466 to 2,838 s each on 8 vCPUs (AMD EPYC, Intel Xeon).", "HSE06 band edges of the host in our DFT code (12 atoms): 26 s on 16 vCPUs (AMD EPYC).", "HSE06 relaxation of the host's own cell in our DFT code (12 atoms): 180 s on 8 vCPUs (Intel Xeon).", "HSE06 band edges of the host in our DFT code (12 atoms): 40 s on 8 vCPUs (AMD EPYC).", "DD-RSH-CAM single point, with a search for lower states, in our DFT code, 2 runs (72 atoms): 788 to 964 s each on 8 vCPUs (AMD EPYC).", "DD-RSH-CAM relaxation, with a search for lower states, in our DFT code, 7 runs (72 atoms): 736 to 3,168 s each on 8 vCPUs (AMD EPYC, Intel Xeon).", "DD-RSH-CAM band edges of the host in our DFT code (12 atoms): 32 s on 16 vCPUs (AMD EPYC).", "DD-RSH-CAM relaxation of the host's own cell in our DFT code (12 atoms): 278 s on 8 vCPUs (Intel Xeon).", "DD-RSH-CAM band edges of the host in our DFT code (12 atoms): 132 s on 8 vCPUs (AMD EPYC).", "HSE06 single point of a reference in our DFT code, 2 runs (1 to 2 atoms): 10 to 41 s each on 8 vCPUs (AMD EPYC).", "r²SCAN single point, with a search for lower states, in our DFT code, 5 runs (72 atoms): 73 to 190 s each on 8 vCPUs (AMD EPYC, Intel Xeon).", "r²SCAN single point of a reference in our DFT code, 2 runs (1 to 2 atoms): 3 to 8 s each on 8 vCPUs (AMD EPYC)."]}